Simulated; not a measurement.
{"formula": "ZnCO3", "space_group": "R-3c", "property": "effective masses", "method": {"name": "r²SCAN without spin–orbit coupling or phonons, as the bare bands' conductivity masses, averaged over each edge's carriers at 300 K", "program": "The DFT code and BoltzTraP2 26.3.1", "known_error": "In our tests against HSE06 with spin–orbit coupling, r²SCAN's mean masses were 8% off for the electrons of 12 semiconductors and 13% off for the holes of nine, which were mostly too light."}, "notes": ["A carrier's mass is the harmonic mean over directions.", "The distance to the next band is the least at one k-point, among the states within 0.1 eV of the edge.", "Coordinates of k are in the reciprocal axes of the conventional cell.", "The remaining notes are on the crystal's structure and ground state.", "The gap in r²SCAN is typically 20 to 30% too narrow, by our tests."], "structure": {"cell": {"a": 4.651, "c": 14.962}, "sites": [["Zn", "6b", 0, 0, 0], ["C", "6a", 0, 0, 0.25], ["O", "18e", 0.2763, 0, 0.25]], "relaxed_in": "r²SCAN", "starting_structure": "a measured one from the Crystallography Open Database"}, "values": {"electron_mass_mₑ": 0.71, "electron_masses_by_direction_mₑ": {"in the ab plane": 0.59, "along c": 1.1}, "electron_density_of_states_mass_mₑ": 1.2, "effective_density_of_conduction_states_at_300_K_per_cm3": 3.1e+19, "conduction_bottom_at": "near k = (0, 0, 1)", "distance_to_the_next_conduction_band_eV": 0.18, "hole_mass_mₑ": 1.8, "hole_masses_by_direction_mₑ": {"in the ab plane": 1.5, "along c": 3.6}, "hole_density_of_states_mass_mₑ": 5.6, "effective_density_of_valence_states_at_300_K_per_cm3": 3.3e+20, "valence_top_at": "zone-boundary point k = (0, 0.5, 1)", "distance_to_the_next_valence_band_eV": 0.37}, "ground_state": {"method": "r²SCAN", "program": "dft", "energy_above_hull_meV_per_atom": 0, "magnetic_order": "none"}, "run_times": {"this_property": ["r²SCAN single point with band energies, 3 runs (10 atoms, 100 k-points): from 4 s (bands at 1 k-point) to 6 s (bands at 67 k-points) on 4 vCPUs, summing to 15 s.", "r²SCAN single point with band energies, 4 runs (10 atoms, 100 k-points): from 3 s (bands at 288 k-points) to 3 s (bands at 320 k-points) on 16 vCPUs (AMD EPYC), summing to 12 s.", "BoltzTraP2, band interpolation and Boltzmann transport (10 atoms, 4 bands, 645 irreducible k-points): 36 s on 4 vCPUs (Intel Xeon).", "Together these used 6.6 vCPU-minutes."]}}